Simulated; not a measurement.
{"formula": "Ba2GdMoO6", "space_group": "C2/m", "property": "band gap and magnetic moments under pressure", "method": {"name": "r²SCAN+U (U = 2.7 eV on Mo), from cells of slightly less and more volume with the shape and atoms relaxed, at 0 K", "program": "dft", "known_error": "In our tests of r²SCAN on nine mostly stiff crystals without moments, the gap's dE/d ln V was on average 1.0 eV from the measured one and its dE/dP 7 meV per GPa, though a soft crystal's error per GPa can be many times that, and those tests say nothing of a magnet's slopes."}, "notes": ["The remaining notes are on the crystal's structure and ground state.", "The gap in r²SCAN+U may be too narrow, but a U on Mo or W can also open a gap in a crystal that is really a metal.", "r²SCAN+U can choose the wrong magnetic order, or give one to a crystal that really has none."], "caution": "Some of these results are doubtful; see the notes after them.", "values": {"gap_slope_with_pressure_meV_per_GPa": -10.7, "gap_slope_with_log_volume_eV": 1.48, "least_direct_gap_slope_with_log_volume_eV": 0.78, "log_moment_slope_with_log_volume": 0.07, "hydrostatic_bulk_modulus_GPa": 139}, "structure": {"cell": {"a": 8.336, "b": 8.566, "c": 5.948, "beta": 134.45}, "sites": [["Ba", "4g", 0, 0.2516, 0], ["Gd", "2c", 0, 0, 0.5], ["Mo", "2d", 0, 0.5, 0.5], ["O", "4h", 0, 0.2642, 0.5], ["O", "4i", 0.2419, 0, 0.438], ["O", "4i", 0.2963, 0, 0.0289]], "relaxed_in": "r²SCAN+U (U = 2.7 eV on Mo)", "starting_structure": "a calculated one from the Materials Project"}, "ground_state": {"method": "r²SCAN+U", "program": "dft", "energy_above_hull_meV_per_atom": 0, "band_gap_eV": 0.87, "magnetic_order": "antiferromagnetic"}, "notes_on_the_results": {"notes": ["With 2% less and more volume (steps of 0.02 in ln V), and the shape and atoms relaxed, in the same magnetic order, the pressure changes by +2.92 and −2.64 GPa, which is a bulk modulus of 139 GPa. Each 1% of volume changes a by 0.35%, b by 0.24% and c by 0.38%, and the angles too.", "The r²SCAN+U gap changes by −27 meV when squeezed and by +32 meV when stretched, so dE/d ln V is 1.48 eV and dE/dP is −10.7 meV per GPa.", "The least direct gap changes by −12 meV when squeezed and by +19 meV when stretched, so its dE/d ln V is 0.78 eV and its dE/dP is −5.6 meV per GPa. The two sides differ, so that slope is rough.", "The integral of the spin density's size, which is 0.82 μB per atom, changes by −0.14% when squeezed and by +0.16% when stretched, so d ln m/d ln V is 0.07.", "A slope of under 1 eV in the volume is within the method's error, so even its sign is unsure.", "The remaining notes are on the crystal's structure and ground state.", "The crystal's relaxation began in space group P-1 with 10 atoms in the primitive cell, and ended within 0.03 Å of the higher symmetry of space group C2/m."]}, "run_times": {"this_property": ["r²SCAN+U relaxation in a fixed cell, 11 runs (20 atoms, 140 k-points, spin-polarised): from 35 s (1 step) to 2.1 min (7 steps) on 16 vCPUs (AMD EPYC), summing to 17 min.", "r²SCAN+U single point with band energies, 3 runs (20 atoms, 140 k-points, bands at 37 k-points, spin-polarised): 29 to 38 s each on 16 vCPUs (AMD EPYC), summing to 1.7 min.", "Together these used 5.0 vCPU-hours."]}}